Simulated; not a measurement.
{"title": "Co-reactant's ligand exchange, on α-cristobalite SiO₂(101) with 4.9 single silanols per nm²: first SiH₃(NiPr₂) binds at O–H and loses NiPr₂ as HNiPr₂; and in this step H₂Se replaces the grafted group's H with SeH, releasing H₂", "sort": "co-reactant's ligand exchange", "process": "Steps of this sort occur in a co-reactant's half-cycle of atomic layer deposition. These molecules and this surface are one of many combinations that were calculated for comparison, and need not be a working process.", "equation": "O–SiH₃* + H₂Se → O–SiH₂(SeH)* + H₂", "notation": "A star marks what is bound to the surface. The atoms before a grafted atom count the surface's hydrogens that its ligands have taken, and it may be bonded to more. NiPr₂ is diisopropylamido.", "surface": "α-cristobalite SiO₂(101) with 4.9 single silanols per nm², carrying the product of O–H* + SiH₃(NiPr₂) → O–SiH₃* + HNiPr₂. Its Si atom is bonded to one O of the face's own", "molecules": ["SiH₃(NiPr₂), (diisopropylamino)silane (DIPAS)", "H₂Se, hydrogen selenide", "H₂, hydrogen"], "series": [{"series": "on α-cristobalite SiO₂(101) with 4.9 single silanols per nm²: first SiH₃(NiPr₂) binds at O–H and loses NiPr₂ as HNiPr₂; and in this step HY replaces the grafted group's H with Y, releasing H₂", "what_changes": "the molecule HY", "here": "H₂Se"}], "method": {"slab": "The slab was cut from the bulk crystal, with two sheets of tetrahedra. Its lowest layers are held at the bulk's places, and their cut bonds are capped with H. Its top was annealed with the learned potential PET-MAD-S 1.6, and r²SCAN+rVV10 then chose among several forms. The cell has r²SCAN+rVV10's own lattice constants. For this record DFT relaxed all but the 40 held atoms of the slab's 115 (Si₃₃H₁₈O₆₄), in a periodic cell of 12.86 by 12.86 Å at 99° (1.63 nm²) that is 25 Å high. Any DFT that went into making the slab beforehand, as for its lattice constants, was done in our DFT code, another plane-wave PAW code.", "dft": "Plane-wave PAW DFT in VASP 6.6.1, with a cutoff of 500 eV, the Γ point alone, Gaussian smearing of 0.01 eV and a dipole correction. Each gas is one molecule in a box, at the same cutoff. The PAW datasets are VASP's H_GW, O_GW_new, Se_GW and Si, whose projectors are applied in real space on slabs. Structures were converged on r²SCAN+rVV10's own forces, to 0.03 eV/Å unless a doubt says otherwise, by our optimiser, in which a learned potential only chooses the next point. Each energy is then a single point from a fresh start, with its total moment held at a whole number. Where a closed shell on a slab had orbitals that polarise easily, or a narrow gap, a start with opposed moments was tried too, and a triplet if that won, if the gap was narrow or, in r²SCAN+rVV10, if one atom had filled and empty levels close together. A molecule with a small gap was tried at other total moments. Other methods began from r²SCAN+rVV10's moments, and on a slab kept an open shell's total. The lowest state is given, and that search can miss a lower one. The values in HSE06-D3(BJ), rev-vdW-DF2 and RPBE are such single points on r²SCAN+rVV10's structures, and not those methods' own minima or saddles. RPBE has no dispersion term, so can put a state that dispersion binds, as it does a large adsorbed molecule, far too high. Short launches in RPBE start each run, seed its spins, and print the charges of r²SCAN+rVV10's orbitals, which they then hold still. Their energies and forces, of which VASP can warn, aren't used.", "search": "Paths were searched with the potential PET-MAD (PET-MAD-S 1.6, learned from r²SCAN without spin), with D3(BJ) added. From 8 choices of reacting atoms it relaxed 210 poses with the bonds half made, tried to climb from 35 of them to saddles, and drove the bonds from 20 other starts, and found 52 paths, repeats included. The choices were of these sorts: at the grafted Si, with the molecule's hydrogen going straight to the H; at the grafted Si, with the molecule's proton passed on by an OH bonded to one Si. A second learned potential made 181 further searches for saddles and relaxed 200 poses of the adsorbed gas. 10 of the lowest paths were then tried in DFT. The record gives one that runs downhill from the gas if there is one, and otherwise the lowest, preferring those without side reactions. Each saddle has a negative curvature in DFT, and was followed down on both sides. A lower path, or another reaction altogether, may exist. Any barrier between the gas and the path's start wasn't searched for in DFT.", "clusters": "A value “on a cluster” is the slab's in HSE06-D3(BJ), plus the named method's less HSE06-D3(BJ)'s on H6OSeSi, which is cut from each structure around the reacting atoms, with H on its 1 cut bonds. A gas is its own cluster. Those runs are PySCF's, all-electron and scalar-relativistic (X2C), with density fitting and no counterpoise correction. The functionals are in x2c-TZVPPall with added diffuse functions, and the VV10 and rVV10 terms are evaluated on densities that were converged without them. CCSD(T) is on restricted Hartree–Fock orbitals in x2c-TZVPPall, with a frozen core, and without the empty natural orbitals that MP2 and HSE06 hardly fill. MP2 adds those orbitals and the step to x2c-QZVPPall with diffuse functions, without extrapolating. Whatever the cluster leaves out, such as most of a molecule's binding by dispersion, stays the hybrid's. As a test of the cut, the change from r²SCAN+rVV10 to HSE06-D3(BJ) in the barrier differs by 0.00 eV between cluster and slab, or 0% of that value. In six other cases, ωB97M-V's values on a cluster lay a mean 0.07 eV (6%) from its values on the whole slab in our DFT code, mostly binding more, and 0.19 eV (25%) for one adsorption.", "zero_point_terms": "They are harmonic, from the vibrations of 8 atoms at and around the reacting bonds, with all the others held. Each is for r²SCAN+rVV10's own states, and needn't suit a method whose value is between others. DFT's are from central differences of 0.03 Å, which soften the turning of an X–H, so that a free H₂'s or HF's reads up to about 200i cm⁻¹. "}, "known_errors": ["This sort of step missed our check against measurements. Against 4 measured apparent activation energies, of silanes with silica's OH and of water with Al–CH₃, with zero-point terms added, r²SCAN+rVV10 was off by 0.27 eV on average (31% of their mean size), and too low in 2. On the same structures the error was 0.26 eV (30%) in HSE06-D3(BJ), 0.28 eV (33%) in rev-vdW-DF2, 0.48 eV (56%) in RPBE. Of 5 differences over 0.3 eV between those cases, r²SCAN+rVV10 had the right sign in 3, and was off by 0.45 eV (55%) on average. One reference was measured in supercritical CO₂, and one is our slope through two measured rates. No barrier of a metal precursor, or on a nitride, was checked. As a rough test of energies, one molecule's ligand exchanges in r²SCAN+rVV10 released this share of a whole cycle's measured heat, which includes the film's condensation: 72% for Al₂O₃. These checks, and any counts of repeated searches, are from calculations in our DFT code, another code. On our DFT code's structures for 81 cases, VASP's barriers and energies differed from that code's by a mean 0.016 eV in r²SCAN+rVV10 (1.4% of their mean size), by 0.009 eV or less in HSE06-D3(BJ) and RPBE (under 1%), and by 0.031 eV in rev-vdW-DF2 (3%). In the 38 quickest of 64 cases that were repeated whole, r²SCAN+rVV10's values differed by a median 0.013 eV (1%). But three of those searches ended with another path or site, and had values up to fourfold, or 1.5 eV, apart.", "In 97 random steps of this kind, searched with one potential, a second search with twice the tries found a path more than 0.1 eV lower, or one with no barrier, in 16, where barriers averaged 0.9 eV. Three slower ones hadn't ended, and neither search can find a mechanism that wasn't among its routes.", "In our DFT code, a finer k-mesh moved barriers and reaction energies by under 0.01 eV on average (under 1%), and by 0.17 eV at most.", "Energies are electronic ones, extrapolated to no smearing, with no zero-point, thermal or entropy terms and no spin–orbit coupling. They hold for this slab and coverage, and the slab's size wasn't varied for this case."], "reacting_bonds": {"site_and_mechanism": "at the grafted Si, with the molecule's hydrogen going straight to the H", "bonds_to_form": ["H117–H113", "Si112–Se116"], "bonds_to_break": ["Se116–H117", "Si112–H113"]}, "outcome": "One saddle was found on the path.", "values": [{"quantity": "barrier", "definition": "The energy of the saddle less that of the path's start.", "eV": {"r²SCAN+rVV10": 1.61, "CCSD(T) on a cluster": 1.95, "HSE06-D3(BJ)": 1.66, "rev-vdW-DF2": 1.58, "RPBE": 1.67, "ωB97M-V on a cluster": 1.9}, "agreement": "The slab's 3 methods with dispersion span 0.08 eV, or 5% of r²SCAN+rVV10's value.", "zero_point_term_to_add_eV": {"r²SCAN+rVV10": 0.02}}, {"quantity": "saddle's energy from the gas", "definition": "The energy of the saddle less that of the reactants apart. It's negative where the saddle lies below the gas's level.", "eV": {"r²SCAN+rVV10": 1.21, "CCSD(T) on a cluster": 1.49, "HSE06-D3(BJ)": 1.18, "rev-vdW-DF2": 1.2, "RPBE": 1.64, "ωB97M-V on a cluster": 1.44}, "agreement": "The slab's 3 methods with dispersion agree on the sign, and span 0.03 eV, or 2% of r²SCAN+rVV10's value. RPBE, without dispersion, has the same sign as r²SCAN+rVV10.", "zero_point_term_to_add_eV": {"r²SCAN+rVV10": 0.06}}, {"quantity": "reverse barrier", "definition": "The energy of the saddle less that of the path's end.", "eV": {"r²SCAN+rVV10": 2.02, "CCSD(T) on a cluster": 2.31, "HSE06-D3(BJ)": 2.06, "rev-vdW-DF2": 2.01, "RPBE": 2.15, "ωB97M-V on a cluster": 2.26}, "agreement": "The slab's 3 methods with dispersion span 0.05 eV, or 2% of r²SCAN+rVV10's value.", "zero_point_term_to_add_eV": {"r²SCAN+rVV10": 0.08}}, {"quantity": "adsorption energy", "definition": "The energy of the path's start less that of the reactants apart. It's negative where the gas binds, before it reacts. Only places near the reacting sites were searched.", "eV": {"r²SCAN+rVV10": -0.39, "CCSD(T) on a cluster": -0.46, "HSE06-D3(BJ)": -0.47, "rev-vdW-DF2": -0.38, "RPBE": -0.03, "ωB97M-V on a cluster": -0.46}, "agreement": "The slab's 3 methods with dispersion agree on the sign, and span 0.09 eV, or 23% of r²SCAN+rVV10's value.", "zero_point_term_to_add_eV": {"r²SCAN+rVV10": 0.04}}, {"quantity": "reaction energy", "definition": "The energy of the products apart less that of the reactants apart. It's negative where the step releases energy. The surface after was relaxed from this path's end, and may not be in its lowest form.", "eV": {"r²SCAN+rVV10": -0.72, "CCSD(T) on a cluster": -0.71, "HSE06-D3(BJ)": -0.76, "rev-vdW-DF2": -0.72, "RPBE": -0.52, "ωB97M-V on a cluster": -0.72}, "agreement": "The slab's 3 methods with dispersion agree on the sign, and span 0.04 eV, or 6% of r²SCAN+rVV10's value. RPBE, without dispersion, has the same sign as r²SCAN+rVV10.", "zero_point_term_to_add_eV": {"r²SCAN+rVV10": -0.08}}, {"quantity": "reaction energy to the lowest product found", "definition": "The same equation's energy, to the lowest product of a separate search over sites and conformers, which a learned potential proposed and DFT relaxed. No path to that product was calculated. This case's series take this value. Its route or site, before it relaxed: at the grafted Si, with the molecule's proton passed on by an OH bonded to one Si. In it O105 is bonded to H117 and Si81; Si112 is bonded to H115, H114, O98 and Se116; Se116 is bonded to H118 and Si112; H117 is bonded to O105.", "eV": {"r²SCAN+rVV10": -0.82, "HSE06-D3(BJ)": -0.83, "rev-vdW-DF2": -0.82, "RPBE": -0.58}, "agreement": "The slab's 3 methods with dispersion agree on the sign, and span 0.01 eV, or 1% of r²SCAN+rVV10's value. RPBE, without dispersion, has the same sign as r²SCAN+rVV10."}, {"quantity": "reaction energy before anything leaves", "definition": "The energy of the path's end less that of the reactants apart.", "eV": {"r²SCAN+rVV10": -0.81, "CCSD(T) on a cluster": -0.82, "HSE06-D3(BJ)": -0.87, "rev-vdW-DF2": -0.81, "RPBE": -0.51, "ωB97M-V on a cluster": -0.82}, "agreement": "The slab's 3 methods with dispersion agree on the sign, and span 0.06 eV, or 7% of r²SCAN+rVV10's value. RPBE, without dispersion, has the same sign as r²SCAN+rVV10.", "zero_point_term_to_add_eV": {"r²SCAN+rVV10": -0.02}}, {"quantity": "desorption energy of what leaves", "definition": "The energy of the products apart less that of the path's end. It includes the surface's relaxation afterwards, and no barrier to it was searched for.", "eV": {"r²SCAN+rVV10": 0.09, "CCSD(T) on a cluster": 0.1, "HSE06-D3(BJ)": 0.11, "rev-vdW-DF2": 0.09, "RPBE": -0.01, "ωB97M-V on a cluster": 0.1}, "agreement": "The slab's 3 methods with dispersion agree on the sign, and span 0.02 eV.", "zero_point_term_to_add_eV": {"r²SCAN+rVV10": -0.06}}], "rate_constants": {"about": "log₁₀ of rates in s⁻¹ over one saddle at one site, by harmonic transition-state theory. Each takes its method's energies, and r²SCAN+rVV10's quantum vibrations of the atoms that the zero-point terms cover, with those under 50 cm⁻¹ raised to that. The spread is that of the methods with dispersion. It isn't the whole error, since tunnelling, other paths, anharmonic motion and the other atoms' entropy are left out. None is given where a barrier is too low for the theory, or from a molecule that the method binds by under 3kT. They haven't been checked against measurements, and aren't rates of growth or etching.", "tables": [{"of": "From the gas over the saddle. It's for a free site and an ideal gas at 1 Torr, and holds while adsorbed molecules mostly desorb again. None is given where they would mostly fill the site.", "rates": [{"celsius": 100, "log10_per_second": {"r²SCAN+rVV10": -16.0, "CCSD(T) on a cluster": -19.8, "HSE06-D3(BJ)": -15.7, "rev-vdW-DF2": -15.9, "RPBE": -21.8, "ωB97M-V on a cluster": -19.1}, "spread_in_decades": 4.1}, {"celsius": 200, "log10_per_second": {"r²SCAN+rVV10": -12.4, "CCSD(T) on a cluster": -15.4, "HSE06-D3(BJ)": -12.1, "rev-vdW-DF2": -12.3, "RPBE": -17.0, "ωB97M-V on a cluster": -14.8}, "spread_in_decades": 3.3}, {"celsius": 300, "log10_per_second": {"r²SCAN+rVV10": -10.0, "CCSD(T) on a cluster": -12.5, "HSE06-D3(BJ)": -9.8, "rev-vdW-DF2": -9.9, "RPBE": -13.8, "ωB97M-V on a cluster": -12.0}, "spread_in_decades": 2.7}, {"celsius": 400, "log10_per_second": {"r²SCAN+rVV10": -8.3, "CCSD(T) on a cluster": -10.4, "HSE06-D3(BJ)": -8.1, "rev-vdW-DF2": -8.2, "RPBE": -11.5, "ωB97M-V on a cluster": -10.0}, "spread_in_decades": 2.3}]}, {"of": "From the path's start over the saddle. The molecule can desorb instead, so this doesn't rank gases by how readily they react.", "rates": [{"celsius": 100, "log10_per_second": {"r²SCAN+rVV10": -11.0, "CCSD(T) on a cluster": -15.7, "HSE06-D3(BJ)": -11.7, "rev-vdW-DF2": -10.6, "RPBE": null, "ωB97M-V on a cluster": -14.9}, "spread_in_decades": 5.1}, {"celsius": 200, "log10_per_second": {"r²SCAN+rVV10": -6.4, "CCSD(T) on a cluster": -10.1, "HSE06-D3(BJ)": -7.0, "rev-vdW-DF2": -6.2, "RPBE": null, "ωB97M-V on a cluster": -9.5}, "spread_in_decades": 3.9}, {"celsius": 300, "log10_per_second": {"r²SCAN+rVV10": -3.5, "CCSD(T) on a cluster": -6.5, "HSE06-D3(BJ)": -3.9, "rev-vdW-DF2": -3.3, "RPBE": null, "ωB97M-V on a cluster": -6.0}, "spread_in_decades": 3.2}, {"celsius": 400, "log10_per_second": {"r²SCAN+rVV10": -1.4, "CCSD(T) on a cluster": -4.0, "HSE06-D3(BJ)": -1.8, "rev-vdW-DF2": -1.2, "RPBE": null, "ωB97M-V on a cluster": -3.6}, "spread_in_decades": 2.8}]}]}, "notes": ["HSE06-D3(BJ)'s exact exchange is on VASP's coarser grid (PRECFOCK = Fast). "], "states": {"about": "All of these are r²SCAN+rVV10's, unless a key names another method. An atom's number is its place in the cell, and a bonded neighbour is any atom within about 1.3 times the sum of the covalent radii, which at a saddle can be a mere contact. Energies count from the surface before the step, with any arriving gas far away. An imaginary wavenumber is from DFT's curvature along a direction that the optimiser's model gave, so its size is roughly a lower limit. Stiff vibrations are the harmonic ones above 1300 cm⁻¹, of the atoms around the reacting bonds alone. A slab's gap and edges are those of the whole thin slab at its k-points, surface states and underside included, so they aren't the material's own. Where a molecule has no bound empty level, its LUMO is a state of its box. The dipole is the whole cell's, and is positive where its positive end is on top. Bader's charges are from VASP's smooth valence density, in basins that critic2 found, and in tests lay up to 0.23 e from those of our DFT code (about 6% of Si's, and 10% of H's). ", "in_order": [{"state": "the surface before the step", "is": "a minimum", "lengths_Å": {"Si112–H113": 1.49}, "stiff_vibrations_per_cm": [2197, 2235, 2248], "bonded_neighbours_Å": {"Si112": "H114 1.48, H115 1.48, H113 1.49, O98 1.63", "H113": "Si112 1.49"}, "bader_charges_e": {"Si112": 2.78, "H113": -0.65}, "gap_eV": {"r²SCAN+rVV10": 6.59, "HSE06-D3(BJ)": 7.51}, "band_edges_from_the_vacuum_eV": {"r²SCAN+rVV10": {"highest_filled": -8.12, "lowest_empty": -1.52}, "HSE06-D3(BJ)": {"highest_filled": -8.85, "lowest_empty": -1.34}}, "dipole_e_Å": 0.0}, {"state": "the arriving gas", "is": "a molecule of H₂Se", "lengths_Å": {"Se116–H117": 1.47}, "stiff_vibrations_per_cm": [2447, 2455], "bonded_neighbours_Å": {"Se116": "H118 1.47, H117 1.47", "H117": "Se116 1.47"}, "bader_charges_e": {"Se116": 0.15, "H117": -0.07}, "homo_lumo_gap_eV": {"r²SCAN+rVV10": 5.62, "HSE06-D3(BJ)": 5.87}}, {"state": "the path's start", "is": "a minimum", "energy_eV": -0.39, "lengths_Å": {"H117–H113": 2.85, "Si112–Se116": 4.8, "Se116–H117": 1.47, "Si112–H113": 1.48}, "stiff_vibrations_per_cm": [2220, 2230, 2237, 2420, 2427], "bonded_neighbours_Å": {"Si112": "H114 1.48, H113 1.48, H115 1.48, O98 1.64", "H113": "Si112 1.48", "Se116": "H117 1.47, H118 1.47", "H117": "Se116 1.47"}, "bader_charges_e": {"Si112": 2.77, "H113": -0.65, "Se116": 0.12, "H117": -0.05, "sum over the atoms from the gas": 0.05}, "gap_eV": {"r²SCAN+rVV10": 5.14, "HSE06-D3(BJ)": 5.81}, "dipole_e_Å": 0.03}, {"state": "the saddle", "is": "a saddle", "energy_eV": 1.21, "lengths_Å": {"H117–H113": 0.88, "Si112–Se116": 2.76, "Se116–H117": 2.03, "Si112–H113": 1.69}, "angles_deg": {"Se116–H117–H113": 166, "Si112–H113–H117": 77, "H117–Se116–Si112": 38, "H113–Si112–Se116": 77}, "imaginary_wavenumber_per_cm": 609, "stiff_vibrations_per_cm": [1525, 2278, 2330, 2420, 2599], "bonded_neighbours_Å": {"Si112": "H114 1.46, H115 1.47, H113 1.69, H117 1.72, O98 1.66, Se116 2.76", "H113": "H117 0.88, Si112 1.69", "Se116": "H118 1.47, Si112 2.76", "H117": "H113 0.88, Si112 1.72"}, "bader_charges_e": {"Si112": 2.75, "H113": -0.27, "Se116": -0.39, "H117": 0.07}, "gap_eV": {"r²SCAN+rVV10": 4.44, "HSE06-D3(BJ)": 5.04}, "dipole_e_Å": -0.16}, {"state": "the path's end", "is": "a minimum", "energy_eV": -0.81, "lengths_Å": {"H117–H113": 0.75, "Si112–Se116": 2.28, "Se116–H117": 6.14, "Si112–H113": 4.3}, "stiff_vibrations_per_cm": [2237, 2253, 2407, 4329], "bonded_neighbours_Å": {"Si112": "H114 1.48, H115 1.48, O98 1.62, Se116 2.28", "H113": "H117 0.75", "Se116": "H118 1.47, Si112 2.28", "H117": "H113 0.75"}, "bader_charges_e": {"Si112": 2.71, "H113": 0.01, "Se116": -0.55, "H117": 0.0}, "gap_eV": {"r²SCAN+rVV10": 5.32, "HSE06-D3(BJ)": 5.96}, "dipole_e_Å": 0.05}, {"state": "the surface after the step", "is": "a minimum", "lengths_Å": {"Si112–Se116": 2.28}, "stiff_vibrations_per_cm": [2237, 2253, 2409], "bonded_neighbours_Å": {"Si112": "H114 1.48, H115 1.48, O98 1.62, Se116 2.28", "Se116": "H118 1.47, Si112 2.28"}, "bader_charges_e": {"Si112": 2.71, "Se116": -0.55}, "gap_eV": {"r²SCAN+rVV10": 5.3, "HSE06-D3(BJ)": 5.93}, "band_edges_from_the_vacuum_eV": {"r²SCAN+rVV10": {"highest_filled": -6.76, "lowest_empty": -1.46}, "HSE06-D3(BJ)": {"highest_filled": -7.25, "lowest_empty": -1.32}}, "dipole_e_Å": 0.04}, {"state": "the leaving gas", "is": "a molecule of H₂", "lengths_Å": {"H117–H113": 0.74}, "stiff_vibrations_per_cm": [4375], "bonded_neighbours_Å": {"H113": "H117 0.74", "H117": "H113 0.74"}, "bader_charges_e": {"H113": 0.03, "H117": -0.03}, "homo_lumo_gap_eV": {"r²SCAN+rVV10": 10.86, "HSE06-D3(BJ)": 11.46}}]}, "structures": {"about": "Positions in Å of the reacting groups and the atoms that hold them, with the vacuum along +z. The slab is periodic in its plane, so two bonded atoms may be printed a cell apart. The minima and saddles are r²SCAN+rVV10's.", "the path's start": "O98 1.31 11.24 13.85; Si112 0.62 11.49 15.31; H113 -0.72 12.12 15.14; H114 1.51 12.38 16.09; H115 0.46 10.20 16.02; Se116 -4.11 12.25 15.75; H117 -3.43 11.30 14.86; H118 -5.30 12.25 14.89", "the saddle": "O98 1.23 11.16 13.89; Si112 0.12 11.41 15.09; H113 -0.01 12.94 14.37; H114 0.88 11.65 16.31; H115 -0.83 10.32 14.89; Se116 -2.07 12.51 16.36; H117 -0.72 12.90 14.90; H118 -2.95 11.68 15.53", "the path's end": "O98 1.26 11.28 13.82; Si112 0.93 11.27 15.41; H113 4.10 14.17 15.28; H114 1.79 12.25 16.10; H115 1.14 9.90 15.93; Se116 -1.18 11.94 15.93; H117 4.13 14.89 15.08; H118 -1.81 10.82 15.21"}, "run_times": ["search for the lowest product with the learned potential PET-MAD and D3(BJ), 2 runs (118 to 137 atoms): 554 to 790 s each on 16 vCPUs (AMD EPYC).", "first guesses at the step's saddles with the learned potential PET-MAD and D3(BJ), 2 runs (118 to 137 atoms): 559 to 851 s each on 16 vCPUs (AMD EPYC).", "relaxations with a learned potential, and not DFT, 3 runs (115 to 118 atoms): 25 to 38 s each on one shared H100.", "checks of the proposed structures with the learned potential PET-MAD and D3(BJ), 3 runs (118 to 137 atoms): 28 to 170 s each on 8 vCPUs (AMD EPYC, Intel Xeon).", "search for the step's paths with the learned potential PET-MAD and D3(BJ) (118 atoms): 3,289 s on 16 vCPUs (AMD EPYC).", "searches for saddles and their ends with a learned potential, and not DFT, 3 runs (118 atoms): 44 to 162 s each on one shared H100.", "single points of a molecule or a capped cluster in HSE06-D3(BJ), ωB97M-V, r²SCAN+rVV10, in a triple-zeta basis, in PySCF, 7 runs (2 to 9 atoms): 5 to 42 s each on 8 vCPUs (AMD EPYC).", "CCSD(T) of a molecule or a capped cluster in a triple-zeta basis, with MP2 in a quadruple-zeta one, in PySCF, 7 runs (2 to 9 atoms): 4 to 38 s each on 8 vCPUs (AMD EPYC)."]}